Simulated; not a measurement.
{"property": "capture of carriers at a defect's level", "host": "α-quartz SiO₂", "formula": "SiO2", "space_group": "P3_221", "defect": "F on a site of O next to S on a site of O", "symbol": "F_O–S_O", "level": "(0/-1)", "method": "Every value is calculated by DFT, and not measured, in our plane-wave PAW DFT code. Each is under its method's name: the screened hybrid HSE06; DD-r²SCAN, which is r²SCAN with a share of 1/ε∞ = 0.417 of unscreened exact exchange; the middle-range hybrid HISS; or plain r²SCAN, whose gap is too narrow. The cell has 144 sites, on r²SCAN's lattice, with one mean-value k-point and smooth cutoffs centred on 510 eV (HSE06 and HISS) and 570 eV (DD-r²SCAN and r²SCAN). Each charge's start came from a search of many sites, shapes and spins in r²SCAN and HSE06, on an earlier build. HSE06 relaxed those starts. To find two states that a downhill path joins, one charge's structure is then given the other charge and relaxed. Each method relaxed both states at those spins, and followed each along the line through the minima, with closed shells kept unpolarised. Lower electronic states were searched for at both minima's structures, and not at the other points. The points take a looser SCF tolerance than the default, which moved a test's energy by under 0.2 meV. Where the carrier leaves its orbital on the defect, the difference of the two curves is extended as a straight line. Levels have Kumagai and Oba's correction (Phys. Rev. B 89, 195205), and count from that method's own band edges. The ions beyond the cell are added, as a second vibration that a point charge displaces, to the relaxation energies, Huang–Rhys factors, light, barriers and cross-sections. Cross-sections follow Alkauskas, Yan and Van de Walle (Phys. Rev. B 90, 075202), on each method's anharmonic curves. All take HSE06's electron–phonon coupling with the bands within 26 meV of the edge, uncorrected for the cell's charge, and a point charge's Sommerfeld factor at HSE06's harmonic mean mass. That analysis is by our own code. There is no spin–orbit coupling, dispersion term, vibrational entropy or narrowing of the gap by vibrations.", "lab_check": {"result": "This kind missed most of the marks that were set before it was compared with measurements. Only its levels passed. The figures are HSE06's, mostly for Si, Ge and GaN, and no gate oxide or silicon nitride was checked.", "levels": "Passed in HSE06 and DD-r²SCAN, and missed in the other two. 55 of 57 were found, and missed by 0.13 eV on average (10% of the gap), and by up to 0.67. DD-r²SCAN's missed by 0.13, HISS's by 0.18 and r²SCAN's by 0.28. Differences within a host missed by 0.14 eV, which is 90% of their mean size, though those over 0.2 eV had the right sign in 93% of pairs. The only three in oxides (Ga₂O₃ and ZnO) were all about 0.4 eV too shallow (34 to 71% of their depth). HSE06's gaps of GaN and AlN are 8% too narrow, and the other hybrids' 5 to 16% too wide. Oxides' gaps may be further off.", "relaxation_energies": "Missed. 20 were too large by 0.17 eV on average (53% of the measured mean), as an offset and not a factor, and the other hybrids' were larger still. In GaN about 0.07 eV of that comes from how the measured ones are defined. Changes within a host were good to 28%, and those over 0.1 eV had the right sign in 96% of pairs. Ten phonon energies were 37% too low, largely as they leave out the ions beyond the cell.", "light": "Missed. All 16 energies were too low, by 0.45 eV on average (17%; DD-r²SCAN's missed by 12% and HISS's by 11%) and by up to 1.3 in ZnO, though changes over 0.2 eV within a host all had the right sign. Ten widths in GaN were within 11% on average, but their order was unreliable.", "cross_sections": "Missed badly. 30 of 44 got a value. The 16 that release under three times their relaxation energy were off by a median factor of 10, and by up to 10⁵. The other 14 were off by a median factor of about 6,000, and by up to 10¹⁰ or more, nearly all too low, as were all 7 at attractive centres.", "barriers": "Missed. The cross-sections' own had a value for only 11, which missed by 0.02 eV on average, or as much as their size. Of the 16 classical barriers on the curves, 8 were under 0.1 eV, and the rest were 0.12 to 2.3 eV. So a high barrier or a small cross-section here doesn't show that the real capture is slow."}, "known_error": "A random sample, of 69 levels of 25 defects, was repeated in HSE06 in a cell about twice as large, at one k-point. In gaps over 2 eV the levels moved by 0.3% of the gap on average, the relaxation energies by 1.5% of their mean and the barriers by 5% of theirs. In narrower gaps those were 1.3%, 7% and 27%, the last mostly in a few cases. Cross-sections typically moved under twofold, but at worst by over 10⁵ (in Ge). By the later, fuller set of those repeats, about one in nine distances between the minima, and one in seven Huang–Rhys factors, moved by 10% or more. Searching 26 crossings in all coordinates changed their barriers by about 20% of their mean, and lowered 5 by over 0.1 eV. In a small cell, VASP's HSE06 repeated 172 sums of the two relaxation energies to 0.3% of their mean in the wider gaps, and to 0.5% in the narrower. In one more it ended in another electronic state, and was 55% higher. A barrier that rests on an extended curve is rough. Searching 61 defects again, with three times the random moves, found a lower state at 7 of their 183 stable charges (4%).", "definitions": "Q is the mass-weighted distance along the straight line from the higher charge's minimum (x = 0) to the lower's (x = 1). A charge's relaxation energy is its energy at the other's structure above its own minimum. Its phonon energy is from the cell's curvature along Q about that minimum, and its Huang–Rhys factor counts the phonons in its relaxation. A barrier on the curves is the least classical energy at which the two states meet, with the carrier at its band's edge. Tunnelling or a crossing off the line can make a real activation energy far lower, and a repulsive centre's field adds to it. Marcus's is (released − λ)²/4λ, for the mean relaxation energy λ, where the two are within twofold. A capture is inverted if it releases more than the final charge's relaxation energy. Light's energies are vertical ones, between the level and that band's edge. They're given where they lie in the gap and both charges keep the carrier on the defect, and don't show that it glows. A width is at half height, for a Gaussian. It takes one vibration along the line for all those in the cell, and so is narrower than they would give wherever soft and stiff ones both take part. A cross-section is for direct capture by many phonons alone, into one final structure, and is the coefficient over √(3kT/m), with the density-of-states mass. It leaves out capture through excited or hydrogen-like states, other vibrations, Auger capture and light, so a real one can be far larger. The carrier is taken to be in its band, though many oxides trap holes by themselves. A host's atom between the sites, with an empty site beside it, has sometimes just swung aside by about 1 Å, with its bonds whole. A small v is a vacancy.", "notes_with_values_in_HSE06_unless_they_name_another_method": ["Some of these results are doubtful; see the notes after them."], "band_gap_eV": {"HSE06": 7.82, "DD-r²SCAN": 10.58, "HISS": 8.97, "r²SCAN": 6.61}, "level_above_valence_band_eV": {"HSE06": 4.35, "DD-r²SCAN": 6.25, "HISS": 5.11, "r²SCAN": 3.54}, "distance_between_the_minima_u½Å": {"HSE06": 9.05, "DD-r²SCAN": 9.66, "HISS": 9.46, "r²SCAN": 8.93}, "longest_move_of_an_atom_Å": {"HSE06": 0.73, "DD-r²SCAN": 0.76, "HISS": 0.75, "r²SCAN": 0.73}, "part_of_each_relaxation_energy_from_ions_beyond_the_cell_eV": 0.33, "states": [{"charge": 0, "net_spin_μB": 1, "structure_in_HSE06": "One F lies between the sites, with 1 Si at 1.59 Å. One S lies 0.60 Å from a 2-fold site of O, with 2 Si at 2.07 to 2.10 Å. A 2-fold site of O is empty, 1.16 Å from the F and 2.40 Å from the S. Those two atoms are 3.11 Å apart.", "relaxation_energy_eV": {"HSE06": 1.81, "DD-r²SCAN": 2.06, "HISS": 1.96, "r²SCAN": 1.75}, "phonon_energy_meV": {"HSE06": 20, "DD-r²SCAN": 20, "HISS": 20, "r²SCAN": 20}, "Huang_Rhys_factor": {"HSE06": 77.0, "DD-r²SCAN": 88.0, "HISS": 83.0, "r²SCAN": 75.0}}, {"charge": -1, "net_spin_μB": 0, "structure_in_HSE06": "One F lies between the sites, with 1 Si at 1.66 Å. One S lies 0.50 Å from a 2-fold site of O, with 2 Si at 2.03 to 2.30 Å and 1 O at 2.61 Å. A 2-fold site of O is empty, 1.73 Å from the F and 2.74 Å from the S. Those two atoms are 3.94 Å apart. Of the host's other atoms, these have drawn together: Si–Si from 3.06 to 2.40 Å.", "relaxation_energy_eV": {"HSE06": 3.31, "DD-r²SCAN": 3.56, "HISS": 3.58, "r²SCAN": 3.23}, "phonon_energy_meV": {"HSE06": 31, "DD-r²SCAN": 31, "HISS": 31, "r²SCAN": 31}, "Huang_Rhys_factor": {"HSE06": 99.0, "DD-r²SCAN": 110.0, "HISS": 110.0, "r²SCAN": 96.0}}], "electron_capture": {"reaction": "F_O–S_O(0) + e⁻ → F_O–S_O(-1)", "centre": "neutral", "energy_released_eV": {"HSE06": 3.48, "DD-r²SCAN": 4.33, "HISS": 3.86, "r²SCAN": 3.07}, "barrier_on_the_curves_eV": {"HSE06": 0.01, "HISS": 0.03, "r²SCAN": 0.01}, "Marcus's_barrier_eV": {"HSE06": 0.08, "DD-r²SCAN": 0.21, "HISS": 0.11, "r²SCAN": 0.03}, "emitted_light_eV": {"HSE06": 0.16, "DD-r²SCAN": 0.77, "HISS": 0.28}, "its_width_at_0_K_eV": {"DD-r²SCAN": 0.52}, "absorbed_light_that_frees_the_carrier_eV": {"HSE06": 5.28, "DD-r²SCAN": 6.4, "HISS": 5.82, "r²SCAN": 4.81}, "direct_multiphonon_cross_section_at_300_K_cm²": {"HSE06": 3.1e-14, "DD-r²SCAN": 7.1e-16, "HISS": 2.1e-14, "r²SCAN": 3.8e-14}, "its_range_among_the_hybrids_in_decades": 1.6, "in_HSE06": {"coupling_eV_per_u½Å": 0.018, "coupling_taken_at": "F_O–S_O(-1)", "Sommerfeld_factor_at_300_K": 1.0, "coefficient_at_300_K_cm³_per_s": 5.1e-07, "cross_section_cm²": {"150 K": 4.4e-14, "450 K": 2.5e-14}, "its_activation_energy_near_300_K_eV": -0.01}}, "hole_capture": {"reaction": "F_O–S_O(-1) + h⁺ → F_O–S_O(0)", "centre": "attractive", "energy_released_eV": {"HSE06": 4.35, "DD-r²SCAN": 6.25, "HISS": 5.11, "r²SCAN": 3.54}, "barrier_on_the_curves_eV": {"HSE06": "not found, as the level stops moving", "DD-r²SCAN": "not found, as the level stops moving", "HISS": "not found, as the level stops moving", "r²SCAN": "not found, as the level stops moving"}, "Marcus's_barrier_eV": {"HSE06": 0.31, "DD-r²SCAN": 1.05, "HISS": 0.5, "r²SCAN": 0.11}, "emitted_light_eV": {"HSE06": 2.54, "DD-r²SCAN": 4.18, "HISS": 3.16, "r²SCAN": 1.79}, "its_width_at_0_K_eV": {"HSE06": 0.51, "DD-r²SCAN": 0.5, "HISS": 0.5, "r²SCAN": 0.51}, "absorbed_light_that_frees_the_carrier_eV": {"HSE06": 7.66, "DD-r²SCAN": 9.81, "HISS": 8.69}, "no_cross_section": "The curves give none."}, "agreement_between_methods": {"the_level_lies": {"in the gap's upper half": "HSE06, DD-r²SCAN, HISS and r²SCAN"}, "the_electron's_capture_is": {"inverted": "HSE06, DD-r²SCAN and HISS", "not inverted": "r²SCAN"}, "the_hole's_capture_is": {"inverted": "HSE06, DD-r²SCAN, HISS and r²SCAN"}, "range_of_λ_among_the_hybrids_as_percent_of_its_mean": 9}, "atoms_in_HSE06": {"orbital_that_takes_the_carrier": "By Löwdin's projections at x = 0.43 and one k-point, which can make like atoms differ, it has 50% on Si2 (mostly p), 12% on S1 (mostly p), 11% on Si1 (mostly p) and 5% on F1 (mostly p), and 1% on the half of the atoms that is furthest from the defect.", "bonds_and_near_distances_that_change_most_Å_from_0_to_-1": ["Si2–Si1 3.431 → 2.399", "Si1–S1 2.070 → 2.298", "Si1–F1 1.587 → 1.661", "Si3–S1 2.102 → 2.031", "O2–Si1 1.597 → 1.667", "O1–Si1 1.602 → 1.661"], "columns": "atom | place at x = 0, in Å from the defect's middle | move to x = 1, in Å | moments at x = 0 and 1, in μB | Bader charges likewise", "nearest_atoms": ["F1 | -1.27 0.34 0.28 | -0.60 0.11 0.26 | 0.06 0.00 | -0.90 -0.90", "S1 | 1.41 -0.86 -0.75 | -0.08 -0.38 -0.30 | 0.07 0.00 | -1.43 -1.41", "Si1 | -0.66 -0.72 -0.73 | 0.11 0.55 0.46 | 0.03 0.00 | 3.24 2.74", "Si2 | 0.95 1.63 1.18 | -0.21 -0.16 -0.27 | 0.58 0.00 | 2.56 2.26", "Si3 | 2.35 -0.28 -2.54 | 0.02 -0.08 -0.02 | 0.01 0.00 | 3.24 3.21", "O1 | -1.14 -2.13 -0.14 | 0.26 0.43 0.42 | 0.00 0.00 | -1.67 -1.67", "O2 | -1.25 -0.30 -2.15 | 0.05 0.39 0.37 | 0.00 0.00 | -1.67 -1.67", "O3 | 1.92 1.09 2.38 | -0.23 -0.21 -0.26 | 0.08 0.00 | -1.68 -1.68"]}, "curves_in_HSE06": {"columns": "x | Q in u½Å | the cell's energy in eV above its own minimum, of F_O–S_O(0) | of F_O–S_O(-1). Brackets mark a point that the curve leaves out, as one charge's electrons are changing their state there or before it, and a dash one that wasn't obtained.", "points": ["-0.66 | -5.98 | 2.604 | 6.222", "-0.50 | -4.53 | 1.415 | 4.995", "-0.35 | -3.13 | 0.625 | 4.102", "-0.21 | -1.94 | 0.218 | 3.561", "0.00 | 0.00 | 0.000 | 2.982", "0.14 | 1.29 | 0.068 | 2.647", "0.29 | 2.58 | 0.226 | 2.237", "0.43 | 3.88 | 0.418 | 1.723", "0.57 | 5.17 | 0.621 | 1.146", "0.71 | 6.46 | 0.851 | 0.590", "0.86 | 7.75 | 1.133 | 0.168", "1.00 | 9.05 | 1.477 | 0.000", "1.13 | 10.26 | 1.884 | 0.188", "1.24 | 11.18 | (2.367) | 0.628", "1.34 | 12.14 | – | 1.431", "1.44 | 13.07 | – | 2.639"]}, "host_crystal": {"primitive_cell_Å": ["4.9192 0.0000 0.0000", "-2.4596 4.2602 0.0000", "0.0000 0.0000 5.4160"], "supercell_matrix": [[-2, 1, 0], [-2, -3, 0], [2, 1, 2]], "nearest_image_Å": 13, "means_over_directions_in_r²SCAN": {"optical_permittivity": 2.4, "static_permittivity": 4.5, "mean_longitudinal_optical_phonon_meV": 124}, "masses_of_one_band_and_valley_in_HSE06": {"electron": {"density_of_states": 0.49, "harmonic_mean": 0.49}, "hole": {"density_of_states": 4.2, "harmonic_mean": 3.0}}}, "notes_on_the_results": {"notes_with_values_in_HSE06_unless_they_name_another_method": ["This F_O–S_O(0) lies 0.50 eV above the lowest that was found at that charge, and so is metastable. The level between the two charges' lowest states is at 4.85 eV from the valence band's edge.", "In F_O–S_O(0), F has left its site.", "F_O–S_O(0) is never the lowest charge if another defect of the same atoms counts at +1 (a negative U), by at least 0.35 eV: +1 and -1 are equal at 5.20 eV from the valence band's edge.", "In F_O–S_O(-1), F has left its site.", "In HSE06, DD-r²SCAN, HISS and r²SCAN the level stops moving along the line before it reaches the valence band. An excited state, which an extended curve may follow, or other motions could still take it there, so this doesn't show that holes are captured slowly.", "In HSE06, DD-r²SCAN, HISS and r²SCAN the carrier moves to other atoms on the way to the valence band, and the curves follow it. Its first orbital might still reach the band.", "In HSE06, DD-r²SCAN, HISS and r²SCAN an atom moves by over 0.6 Å, so one straight vibration describes the change only roughly.", "A level that involves a strongly relaxed state can depend on the cell. "]}, "run_times": ["HSE06 relaxation and search for lower electronic states in our DFT code, 4 runs (144 atoms): 18 to 31 s each on one H100.", "HSE06 in our DFT code: both charges' relaxations, the points of both curves, and the searches for lower electronic states (144 atoms): 147 s on one H100.", "HSE06 relaxation of the perfect supercell, and band edges in the primitive cell, in our DFT code (144 atoms): 15 s on one H200.", "HSE06 electron–phonon couplings with the band edges in our DFT code (144 atoms): 112 s on one H100.", "DD-r²SCAN in our DFT code: both charges' relaxations, the points of both curves, and the searches for lower electronic states (144 atoms): 298 s on one H100.", "DD-r²SCAN relaxation of the perfect supercell, and band edges in the primitive cell, in our DFT code (144 atoms): 16 s on one H200.", "HISS in our DFT code: both charges' relaxations, the points of both curves, and the searches for lower electronic states (144 atoms): 237 s on one H100.", "HISS relaxation of the perfect supercell, and band edges in the primitive cell, in our DFT code (144 atoms): 24 s on one H200.", "r²SCAN in our DFT code: both charges' relaxations, the points of both curves, and the searches for lower electronic states (144 atoms): 637 s on 32 vCPUs (AMD EPYC 9755).", "r²SCAN relaxation of the perfect supercell, and band edges in the primitive cell, in our DFT code (144 atoms): 10 s on 32 vCPUs (AMD EPYC)."]}